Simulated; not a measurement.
{"formula": "TaV5C6", "space_group": "C2/m", "property": "relaxed structure and formation energy", "method": {"name": "r²SCAN", "program": "dft", "known_error": "On magnetic metals in our tests, it missed measured formation enthalpies by 0.08 eV per atom and volumes by 2% on average. Its competing phases and elements may have used any of our builds. Put on one zero, their energies agreed within 0.13 meV per atom in nine of ten, but about one magnetic run in fifty ended in another state."}, "notes": ["A learned potential took the relaxation's first steps, and DFT finished it. No distortion of lower symmetry was looked for, except any that an order of spins or orbitals brings, so the crystal may be unstable against one.", "The values with spin–orbit coupling rest on a further run, with no atom moved and the spins started along c. All the others leave it out.", "The hull is built from a list of measured and predicted phases of these elements, in the same method. Most of those were relaxed by a learned potential and then loosely by DFT, which in a few left the potential's cell as it was.", "In our tests the cohesive energies of 22 transition metals missed by 0.4 eV per atom on average, and a compound carries its elements' errors in proportion.", "The states at the Fermi level are averaged over about 0.1 eV.", "A label such as V1 counts that element's sites, in the structure's order.", "The formation energy is relative to bcc Ta, bcc V and graphite.", "Our list of phases has no other structure of this formula, so none was compared."], "caution": "Some of these results are doubtful; see the notes after them.", "structure": {"cell": {"a": 5.16, "b": 8.943, "c": 5.154, "beta": 109.47}, "sites": [["Ta", "2a", 0, 0, 0], ["V", "2d", 0, 0.5, 0.5], ["V", "4g", 0, 0.3332, 0], ["V", "4h", 0, 0.1693, 0.5], ["C", "4i", 0.2564, 0, 0.7468], ["C", "8j", 0.2447, 0.3301, 0.7441]], "relaxed_in": "r²SCAN", "before_relaxation": {"source": "a calculated one from the Alexandria database", "space_group": "C2/m", "cell": {"a": 5.179, "b": 8.973, "c": 5.177, "beta": 109.46}, "sites": [["Ta", "2a", 0, 0, 0], ["V", "2d", 0, 0.5, 0.5], ["V", "4g", 0, 0.3333, 0], ["V", "4h", 0, 0.1686, 0.5], ["C", "4i", 0.2567, 0, 0.7467], ["C", "8j", 0.2444, 0.3299, 0.7438]]}}, "values": {"formation_energy_eV_per_atom": -0.536, "energy_above_hull_meV_per_atom": 84, "cohesive_energy_eV_per_atom": 6.95, "band_gap_eV": 0.0, "states_at_fermi_level_per_eV_per_atom": 0.42, "unenhanced_sommerfeld_coefficient_mJ_per_K2_per_mol_of_atoms": 0.98, "density_g_per_cm3": 7.52, "volume_Å3_per_atom": 9.34, "magnetic_order": "antiferromagnetic", "kind_of_order_is_decided_in_this_method": true, "net_moment_μB_per_formula_unit": 0.0, "formation_energy_with_spin_orbit_eV_per_atom": -0.536, "band_gap_with_spin_orbit_eV": 0.0, "states_at_fermi_level_with_spin_orbit_per_eV_per_atom": 0.42, "dimensions_of_bonding": 3, "is_polar": false, "nearest_neighbours_Å": {"V–C": 2.05, "Ta–C": 2.15}, "neighbours": {"Ta": "6 C at 2.15 Å and 12 V (8 at 2.98 and 4 at 2.99 Å) [TaC₆ octahedron]", "V1": "6 C (2 at 2.06 and 4 at 2.10 Å), 10 V (2 at 2.96, 4 at 2.98 and 4 at 2.99 Å) and 2 Ta at 2.98 Å [VC₆ octahedron]", "V2": "6 C (2 at 2.10 and 4 at 2.11 Å), 9 V (2 at 2.96 and 7 at 2.98 Å) and 3 Ta at 2.98 Å [VC₆ octahedron]", "V3": "6 C (2 at 2.05, 2 at 2.10 and 2 at 2.13 Å), 10 V at 2.96 to 3.03 Å and 2 Ta at 2.99 Å [VC₆ octahedron]", "C1": "5 V (1 at 2.06, 2 at 2.10 and 2 at 2.13 Å) and 1 Ta at 2.15 Å", "C2": "5 V (1 at 2.05, 2 at 2.10 and 2 at 2.11 Å) and 1 Ta at 2.15 Å"}, "lowest_mixture_of_other_formulas": [{"formula": "V6C5", "space_group": "P3_112", "share_of_atoms": 0.764, "formation_energy_eV_per_atom": -0.662, "structure_is_from": "the Materials Project"}, {"formula": "TaC", "space_group": "Fm-3m", "share_of_atoms": 0.167, "formation_energy_eV_per_atom": -0.688, "structure_is_from": "the Materials Project"}, {"formula": "C", "share_of_atoms": 0.069}], "energy_above_that_mixture_meV_per_atom": 84}, "notes_on_the_results": {"notes": ["Through its 6 C, Ta shares edges with 12 V, and corners with 6 V. Through their 6 C, V1 and V3 each share edges with 2 Ta and 10 V, and corners with 2 Ta and 4 V (V–C–V 178°). Through its 6 C, V2 shares edges with 3 Ta and 9 V, and corners with 6 V (V–C–V 178°).", "DFT often gives a metal weak moments that the real one lacks, so this one's may not be real."]}, "run_times": {"relaxation_and_ground_state": ["The learned potential PET-OMat, first guess at the structure, which DFT may not use (12 atoms): 9 s on 4 vCPUs (AMD EPYC).", "r²SCAN single point, 2 runs (12 atoms): 10 s (288 k-points, light settings) and 28 s (100 k-points, spin-polarised) on 4 vCPUs (AMD EPYC).", "r²SCAN single point, 32 runs: from 7 s (12 atoms, 288 k-points, spin-polarised, light settings) to 73 s (24 atoms, 144 k-points, spin-polarised, light settings) on 16 vCPUs (AMD EPYC), summing to 15 min.", "r²SCAN relaxation, 4 runs: from 17 s (12 atoms, 900 k-points, 5 steps) to 74 s (24 atoms, 450 k-points, spin-polarised, 5 steps) on 16 vCPUs (AMD EPYC), summing to 2.6 min.", "r²SCAN single point (24 atoms, 144 k-points, spin-polarised, light settings): 1.7 min on 16 vCPUs (AMD EPYC).", "r²SCAN single point with band energies (24 atoms, 450 k-points, bands at 504 k-points, spin-polarised): 89 s on 16 vCPUs (AMD EPYC).", "r²SCAN single point with density of states (24 atoms, 96 k-points, 768-point k-mesh for the density of states, spin-polarised): 49 s on 16 vCPUs (AMD EPYC).", "r²SCAN+SOC single point with density of states (24 atoms, 96 k-points, 768-point k-mesh for the density of states): 26 min on 16 vCPUs (AMD EPYC).", "Together these used 13 vCPU-hours."]}}